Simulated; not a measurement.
{"formula": "Zn4TeSe3", "space_group": "R3m", "property": "barrier to an ion's migration", "of": {"ion": "Zn", "charge": 2, "mechanism": "vacancy", "path": "the easiest that leads in all three directions"}, "method": {"name": "r²SCAN+rVV10 in a supercell, on paths from nudged elastic bands in the learned potential PET-MAD", "program": "The DFT code, with UPET 0.3.1 and ASE 3.30 for the paths", "known_error": "For doubly charged ions in crystals without moments we have compared only four barriers with measurements, which plain r²SCAN missed by 0.1 to 0.3 eV, three of them too low."}, "notes": ["The barrier is the least energy, above the lowest form of one isolated vacancy, at which the hops that were found join into one network in three directions. The energy to make the vacancy, its binding to other defects, and zero-point motion are left out.", "The supercell has 128 atoms and repeats every 16.3 Å, with the crystal's lattice held. The vacancy is made by removing Zn²⁺, against a uniform background charge, so no polaron goes with it.", "The potential's own figures and the size corrections come from structures that the learned potential PET-MAD relaxed and DFT didn't. The potential was trained on r²SCAN, and has no notion of charge.", "Each energy has its own size correction, for the strain between the defect and its periodic copies, which the potential finds in a cell of 256 atoms. The nearest copies lie hardly farther off in the larger cell, so it shows only part of the strain.", "The limiting hop is that of DFT's path, and needn't be the one that sets the potential's own barrier.", "An element's sites are numbered in the order in which the structure lists them.", "The search follows a limited number of forms and hops, and can miss a lower path.", "Fixed settings of the search for hops, unless a run says otherwise: BFGS relaxes the defect's forms to 0.015 eV/Å or for 150 steps, whichever comes first. Each hop is first relaxed halfway along, in up to 5 of the roomiest ways past the atoms in between. Only hops that may bear on a barrier, and a few more, get a band, by one of those ways. Another way gets one only if its middle lies below that band's top, so a lower way can be missed. A band starts with 5 to 9 images between its ends, and has springs of 1 eV/Å² and the improved tangent. FIRE moves it to 0.3 eV/Å or for 25 steps, and then, with its top image climbing and looser limits for the others, to 0.04 eV/Å or for 80 steps. A band that passes a resting place is split there. A top image that hasn't settled is then moved on its own, by BFGS. A hop is given up if its ends relax to other places, if over 0.12 eV/Å is left on its top image, or if an atom jumps over 2.2 Å between images. In a larger cell BFGS relaxes each form and saddle to 0.01 eV/Å or for 110 steps, with a saddle kept from moving along its band. Any band still running 120 minutes into the search is stopped, and so is any relaxation at 180 minutes.", "Fixed settings of DFT's correction of a hop: it takes up to 10 quasi-Newton steps, which start from the potential's force constants and move no atom over 0.2 Å. They end once the next is predicted to change the energy by under 0.02 eV, or 0.06 after the last that is allowed, and that change is added. A saddle whose first forces reach 0.15 eV/Å (rms) is also tested by a step off it, if any step is left.", "The values leave out spin–orbit coupling.", "The remaining notes are on the crystal's structure and ground state.", "Without spin–orbit coupling, a narrow gap in r²SCAN+rVV10 of a compound of Sb, Te, Hg or Tl can be too wide as well as too narrow.", "With spin–orbit coupling a gap in r²SCAN+rVV10 is usually too narrow, so it needn't be nearer the real one than the gap without."], "caution": "Some of these results are doubtful; see the notes after them.", "values": {"barrier_in_all_three_directions_eV": 1.33, "hops_calculated_in_DFT": [{"between": "Zn1 and Zn4", "length_Å": 3.97, "saddle_above_the_lowest_form_eV": 1.22}, {"between": "Zn2 and Zn3", "length_Å": 3.99, "saddle_above_the_lowest_form_eV": 1.23}, {"between": "Zn4 and Zn3", "length_Å": 3.98, "saddle_above_the_lowest_form_eV": 1.31}, {"between": "Zn2 and Zn1", "length_Å": 4.34, "saddle_above_the_lowest_form_eV": 1.33}], "energy_above_the_lowest_form_eV": {"Zn2": 0.0, "Zn1": 0.04}, "neighbours_of_the_moving_ion": {"at_the_limiting_saddle": "3 Te at 2.49 to 2.91 Å and 2 Se at 2.69 Å", "nearest_other_atom_there": "Zn at 3.15 Å", "nearest_Te_there_had_they_not_moved": "2.25 to 3.16 Å", "nearest_Te_when_it_is_on_its_lattice_site": "3 at 2.56 Å"}, "size_correction_in_the_barrier_eV": -0.02, "by_the_learned_potential_alone": {"barrier_in_all_three_directions_eV": 1.54, "energies_along_the_limiting_hop_without_size_correction_eV": [0.15, 0.31, 0.64, 0.96, 1.29, 1.48, 1.53, 1.36, 0.81, 0.27, 0.0], "limiting_hop_bows_by_Å": 0.9}}, "structure": {"cell": {"a": 4.07, "c": 39.843}, "sites": [["Zn", "3a", 0, 0, 0], ["Zn", "3a", 0, 0, 0.2418], ["Zn", "3a", 0, 0, 0.4943], ["Zn", "3a", 0, 0, 0.7469], ["Te", "3a", 0, 0, 0.3077], ["Se", "3a", 0, 0, 0.061], ["Se", "3a", 0, 0, 0.5557], ["Se", "3a", 0, 0, 0.8083]], "relaxed_in": "r²SCAN+rVV10", "starting_structure": "a calculated one from the Alexandria database"}, "ground_state": {"method": "r²SCAN+rVV10", "program": "dft", "energy_above_hull_meV_per_atom": 23, "magnetic_order": "none"}, "notes_on_the_results": {"notes": ["As the potential relaxes it, without DFT, the vacancy is lowest at Zn1. It is 0.12 eV higher at Zn2, 0.22 eV higher at Zn4 and 0.25 eV higher at Zn3.", "The potential's figures are counted from its own lowest form, which it puts 0.12 eV below the one that is lowest in r²SCAN+rVV10.", "For the lowest vacancy and 2 of the other saddles, DFT's energy is that of a structure which the potential relaxed and DFT didn't, since DFT's forces on it were already small.", "On the potential's vacancy and saddle, r²SCAN+rVV10 found forces of 0.06 eV/Å (rms). Relaxing the saddle in r²SCAN+rVV10 moved atoms by up to 0.16 Å. That took 1 step for the saddle.", "Of 12 candidate hops, the potential has a finished band for 9. With no correction for the cell's size, it has the limiting hop's top at 1.53 eV. The lowest hops that this calculation left to the potential are one from Zn1 to Zn1, of 4.07 Å along a, with its top at 1.16 eV; one from Zn2 to Zn2, of 4.07 Å along a, at 1.43 eV; one from Zn4 to Zn4, of 4.07 Å along a, at 1.62 eV. Those with no finished band include one from Zn1 to Zn4, of 5.68 Å, whose roughly relaxed middle lies at 2.03 eV.", "The easiest path, which crosses the crystal in the ab plane, takes 1.25 eV, by a calculation that rests partly on structures which only the potential relaxed.", "In the supercell the potential has 1.16 eV for the saddle that limits its own easiest path, and on the same structures, with no atom moved, a second potential, PET-OMat, has 0.95 eV."]}, "run_times": {"this_property": ["The learned potential PET-MAD, relaxations and nudged elastic bands for a vacancy's hops, then single points of the smaller cell in PET-OMat (127 atoms, at least 9 paths, minima and saddles relaxed again with 255 atoms): 8.9 min on 16 vCPUs (AMD EPYC).", "The learned potential PET-MAD, finite-difference Hessian to precondition DFT's steps, 6 runs (127 atoms): 1.8 to 3.1 min each on 4 vCPUs, summing to 15 min.", "r²SCAN+rVV10 single point, 9 runs (127 atoms, 1 k-point, charged cell): 49 to 65 s each on 16 vCPUs (AMD EPYC), summing to 8.2 min.", "Together these used 5.6 vCPU-hours."]}}